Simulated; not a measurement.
{"formula": "KPb2Cl5", "space_group": "P2_1/c", "property": "band gap under pressure", "method": {"name": "r²SCAN+rVV10, from cells of slightly less and more volume with the shape and atoms relaxed, at 0 K", "program": "dft", "known_error": "In our tests of r²SCAN on nine mostly stiff crystals without moments, the gap's dE/d ln V was on average 1.0 eV from the measured one and its dE/dP 7 meV per GPa, though a soft crystal's error per GPa can be many times that."}, "notes": ["The slopes leave out spin–orbit coupling, which can change them.", "The remaining notes are on the crystal's structure and ground state.", "Without spin–orbit coupling, the gap in r²SCAN+rVV10 of a halide of Tl or Pb is typically about 10% too narrow.", "With spin–orbit coupling a gap in r²SCAN+rVV10 is usually too narrow, so it needn't be nearer the real one than the gap without."], "caution": "Some of these results are doubtful; see the notes after them.", "structure": {"cell": {"a": 8.81, "b": 7.871, "c": 12.41, "beta": 89.99}, "sites": [["K", "4e", 0.0088, 0.0514, 0.3302], ["Pb", "4e", 0.2449, 0.5689, 0.4931], ["Pb", "4e", 0.5066, 0.0122, 0.3248], ["Cl", "4e", 0.0423, 0.1787, 0.0843], ["Cl", "4e", 0.2637, 0.689, 0.7223], ["Cl", "4e", 0.2701, 0.1559, 0.8113], ["Cl", "4e", 0.2747, 0.5386, 0.9988], ["Cl", "4e", 0.4571, 0.167, 0.0978]], "relaxed_in": "r²SCAN+rVV10", "starting_structure": "a measured one from the Crystallography Open Database"}, "values": {"gap_slope_with_pressure_meV_per_GPa": -23.4, "gap_slope_with_log_volume_eV": 0.67, "least_direct_gap_slope_with_log_volume_eV": 0.9, "hydrostatic_bulk_modulus_GPa": 28.8}, "ground_state": {"method": "r²SCAN+rVV10", "program": "dft", "energy_above_hull_meV_per_atom": 0, "band_gap_eV": 4.03, "band_gap_with_spin_orbit_eV": 3.39, "magnetic_order": "none"}, "notes_on_the_results": {"notes": ["With 2% less and more volume (steps of 0.02 in ln V), and the shape and atoms relaxed, the pressure changes by +0.61 and −0.54 GPa, which is a bulk modulus of 28.8 GPa. Each 1% of volume changes a by 0.21%, b by 0.40% and c by 0.40%, and the angles too.", "The r²SCAN+rVV10 gap changes by −15 meV when squeezed and by +12 meV when stretched, so dE/d ln V is 0.67 eV and dE/dP is −23.4 meV per GPa.", "The least direct gap changes by −20 meV when squeezed and by +16 meV when stretched, so its dE/d ln V is 0.90 eV and its dE/dP is −31.4 meV per GPa.", "A slope of under 1 eV in the volume is within the method's error, so even its sign is unsure.", "The remaining notes are on the crystal's structure and ground state.", "The crystal's relaxation moved far from the starting structure.", "The ground state's band edges weren't searched for again with spin–orbit coupling, so its gap with that may be too wide."]}, "run_times": {"this_property": ["r²SCAN+rVV10 relaxation in a fixed cell, 7 runs (32 atoms, 48 k-points): from 20 s (3 steps) to 2.5 min (5 steps) on 16 vCPUs, summing to 7.7 min.", "r²SCAN+rVV10 single point with band energies, 3 runs (32 atoms): from 27 s (12 k-points, bands at 36 k-points) to 33 s (18 k-points, bands at 37 k-points) on 16 vCPUs (Intel Xeon), summing to 93 s.", "Together these used 2.5 vCPU-hours."]}}